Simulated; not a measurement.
{"title": "Ligand's substitution by a radical, on β-Si₃N₄(0001) with 6.0 NH₂ and 6.0 NH per nm²: first SiH₂(NHtBu)₂ binds at N–H and loses NHtBu as tBuNH₂; and in this step the radical NH₂ replaces the grafted group's NHtBu, which leaves as a radical", "sort": "ligand's substitution by a radical", "process": "Steps of this sort occur in a plasma's half-cycle of atomic layer deposition. These molecules and this surface are one of many combinations that were calculated for comparison, and need not be a working process.", "equation": "N–SiH₂(NHtBu)* + NH₂ → N–SiH₂(NH₂)* + NHtBu", "notation": "A star marks what is bound to the surface. The atoms before a grafted atom count the surface's hydrogens that its ligands have taken, and it may be bonded to more. NHtBu is tert-butylamido.", "surface": "β-Si₃N₄(0001) with 6.0 NH₂ and 6.0 NH per nm², carrying the product of N–H* + SiH₂(NHtBu)₂ → N–SiH₂(NHtBu)* + tBuNH₂. Its Si atom is bonded to one NH of the face's own", "molecules": ["SiH₂(NHtBu)₂, bis(tert-butylamino)silane (BTBAS)", "NH₂, amino radical"], "series": [{"series": "on β-Si₃N₄(0001) with 6.0 NH₂ and 6.0 NH per nm²: first SiH₂L₂ binds at N–H and loses L as HL; and in this step the radical NH₂ replaces the grafted group's L, which leaves as a radical", "what_changes": "the ligand L", "here": "NHtBu"}, {"series": "on β-Si₃N₄(0001) with 6.0 NH₂ and 6.0 NH per nm²: first SiH₂(NHtBu)₂ binds at N–H and loses NHtBu as tBuNH₂; and in this step the radical NH₂ replaces the grafted group's L, which leaves as a radical", "what_changes": "which ligand L reacts", "here": "NHtBu"}, {"series": "on β-Si₃N₄(0001) with 6.0 NH₂ and 6.0 NH per nm²: first SiH₂(NHtBu)₂ binds at N–H and loses NHtBu as tBuNH₂; and in this step the radical R replaces the grafted group's NHtBu, which leaves as a radical", "what_changes": "the radical R", "here": "NH₂"}], "method": {"slab": "The slab was cut from the bulk crystal, with five atomic planes. Its lowest layers are held at the bulk's places, and their cut bonds are capped with H. Its top was annealed with the learned potential PET-MAD-S 1.6, and r²SCAN+rVV10 then chose among several forms. The cell has r²SCAN+rVV10's own lattice constants. The crystal's own narrow channels run straight through the slab, to its held back. For this record DFT relaxed all but the 60 held atoms of the slab's 176 (Si₄₆C₄H₅₆N₇₀), in a periodic cell of 13.16 by 13.16 Å at 120° (1.50 nm²) that is 27.5 Å high.", "dft": "Plane-wave PAW DFT in our DFT code, with a cutoff of 510 eV (around which the plane waves fade out), the Γ point alone, Gaussian smearing of 0.01 eV and a dipole correction. Each gas is one molecule in a box, at the same cutoff. Structures were converged on r²SCAN+rVV10's own forces, to 0.03 eV/Å unless a doubt says otherwise, by our optimiser, in which a learned potential only chooses the next point. Each energy is then a single point with a search for lower electronic states, magnetic ones included. The values in HSE06-D3(BJ), rev-vdW-DF2 and RPBE are such single points on r²SCAN+rVV10's structures, and not those methods' own minima or saddles. RPBE has no dispersion term, so can put a state that dispersion binds, as it does a large adsorbed molecule, far too high.", "search": "Paths were searched with the potential PET-MAD (PET-MAD-S 1.6, learned from r²SCAN without spin), with D3(BJ) added. From 1 choice of reacting atoms it relaxed 224 poses with the bonds half made, tried to climb from 32 of them to saddles, and drove the bonds from 20 other starts, and found 13 paths, repeats included. 2 of the lowest paths were then tried in DFT. Each saddle has a negative curvature in DFT, and was followed down on both sides. A lower path, or another reaction altogether, may exist. Any barrier between the gas and the path's start wasn't searched for in DFT.", "clusters": "A value “on a cluster” is the slab's in HSE06-D3(BJ), plus the named method's less HSE06-D3(BJ)'s on C4H16N3Si, which is cut from each structure around the reacting atoms, with H on its 1 cut bonds. A gas is its own cluster. Those runs are our DFT code's, all-electron and scalar-relativistic, with the functionals in x2c-TZVPPall with added diffuse functions, and with no counterpoise correction. CCSD(T) is on restricted Hartree–Fock orbitals, with a frozen core and frozen natural orbitals, in x2c-TZVPPall, and MP2 adds the step to x2c-QZVPPall with diffuse functions, without extrapolating. Whatever the cluster leaves out, such as most of a molecule's binding by dispersion, stays the hybrid's. As a test of the cut, the change from r²SCAN+rVV10 to HSE06-D3(BJ) in the reaction energy differs by 0.01 eV between cluster and slab, or 5% of that value.", "zero_point_terms": "They are harmonic, from the vibrations of 11 atoms at and around the reacting bonds, with all the others held. Each is for r²SCAN+rVV10's own states, and needn't suit a method whose value is between others. None is given for a value whose free molecule isn't wholly among those atoms.", "warnings": "The optimiser's points go through the program's interface for dynamics, which can warn of a trajectory's energy whenever the search jumps to an unrelated structure. A real change of electronic state at a given structure shows against its single point, and is then listed as a doubt."}, "known_errors": ["This sort of step hasn't been checked against measurements. Where 17 of our saddles' energies from the gas were set against experiments, mostly for small molecules on silicon and metals, r²SCAN+rVV10 was off by 0.38 eV on average (70% of their mean size), and too low in 16. On the same structures the error was 0.30 eV (55%) in rev-vdW-DF2, 0.28 eV (51%) in RPBE.", "In 97 random steps of this kind, searched with one potential, a second search with twice the tries found a path more than 0.1 eV lower, or one with no barrier, in 16, where barriers averaged 0.9 eV. Three slower ones hadn't ended, and neither search can find a mechanism that wasn't among its routes.", "On our structures, mostly of non-metals, VASP's single points repeated 133 of r²SCAN+rVV10's barriers to 0.008 eV on average (1% of their mean size), and 159 reaction energies to 0.012 eV (1%). A finer k-mesh moved such values by under 0.01 eV on average (under 1%), and by 0.17 eV at most.", "Energies are electronic ones, extrapolated to no smearing, with no zero-point, thermal or entropy terms and no spin–orbit coupling. They hold for this slab and coverage, and the slab's size wasn't varied for this case."], "doubts": ["Some of these results are doubtful; see the notes after them."], "reacting_bonds": {"site_and_mechanism": "at the grafted Si", "bonds_to_form": ["Si159–N177"], "bonds_to_break": ["Si159–N166"]}, "outcome": "Two saddles were found on the path. The path's largest rise is from the path's end to the products apart.", "values": [{"quantity": "barrier", "definition": "The energy of saddle 1 less that of the path's start. It's the path's largest rise from a minimum to a later saddle. In rev-vdW-DF2 and RPBE, another of the path's saddles or minima gives a larger value, which is the one given.", "eV": {"r²SCAN+rVV10": 0.06, "CCSD(T) on a cluster": 0.21, "HSE06-D3(BJ)": 0.08, "rev-vdW-DF2": 0.05, "RPBE": 0.04, "ωB97M-V on a cluster": 0.17}, "agreement": "The slab's 3 methods with dispersion span 0.03 eV.", "zero_point_term_to_add_eV": {"r²SCAN+rVV10": 0.01}}, {"quantity": "saddle's energy from the gas", "definition": "The energy of saddle 1 less that of the reactants apart. It's negative where the saddle lies below the gas's level.", "eV": {"r²SCAN+rVV10": -0.23, "CCSD(T) on a cluster": 0.01, "HSE06-D3(BJ)": -0.15, "rev-vdW-DF2": -0.31, "RPBE": 0.17, "ωB97M-V on a cluster": -0.07}, "agreement": "The slab's 3 methods with dispersion agree on the sign, and span 0.16 eV, or 70% of r²SCAN+rVV10's value. RPBE, without dispersion, has the opposite sign to r²SCAN+rVV10.", "zero_point_term_to_add_eV": {"r²SCAN+rVV10": 0.11}}, {"quantity": "reverse barrier", "definition": "The energy of saddle 1 less that of the path's end. It's the largest such rise on the way back from the path's end. In RPBE, another of the path's saddles or minima gives a larger value, which is the one given.", "eV": {"r²SCAN+rVV10": 0.44, "CCSD(T) on a cluster": 0.55, "HSE06-D3(BJ)": 0.47, "rev-vdW-DF2": 0.32, "RPBE": 0.52, "ωB97M-V on a cluster": 0.52}, "agreement": "The slab's 3 methods with dispersion span 0.15 eV, or 34% of r²SCAN+rVV10's value.", "zero_point_term_to_add_eV": {"r²SCAN+rVV10": 0.0}}, {"quantity": "largest rise", "definition": "Each method's own largest rise from one state to a later one, between the reactants and the products, among the states that it calculated. In r²SCAN+rVV10 it's from the path's end to the products apart.", "eV": {"r²SCAN+rVV10": 0.4, "CCSD(T) on a cluster": 0.37, "HSE06-D3(BJ)": 0.38, "rev-vdW-DF2": 0.33, "RPBE": 0.17, "ωB97M-V on a cluster": 0.38}, "agreement": "The slab's 3 methods with dispersion span 0.07 eV, or 18% of r²SCAN+rVV10's value."}, {"quantity": "adsorption energy, with the surface already a radical", "definition": "The energy of intermediate 2 less that of the reactants apart. In that state the surface already has unpaired spins, so the gas isn't merely adsorbed. Only places near the reacting sites were searched.", "eV": {"r²SCAN+rVV10": -0.4, "CCSD(T) on a cluster": 0.01, "HSE06-D3(BJ)": -0.27, "rev-vdW-DF2": -0.51, "RPBE": 0.01, "ωB97M-V on a cluster": -0.08}, "agreement": "The slab's 3 methods with dispersion agree on the sign, and span 0.24 eV, or 60% of r²SCAN+rVV10's value.", "zero_point_term_to_add_eV": {"r²SCAN+rVV10": 0.11}}, {"quantity": "reaction energy", "definition": "The energy of the products apart less that of the reactants apart. It's negative where the step releases energy. The surface after was relaxed from this path's end, and may not be in its lowest form.", "eV": {"r²SCAN+rVV10": -0.27, "CCSD(T) on a cluster": -0.17, "HSE06-D3(BJ)": -0.23, "rev-vdW-DF2": -0.3, "RPBE": -0.62, "ωB97M-V on a cluster": -0.21}, "agreement": "The slab's 3 methods with dispersion agree on the sign, and span 0.07 eV, or 26% of r²SCAN+rVV10's value. RPBE, without dispersion, has the same sign as r²SCAN+rVV10."}, {"quantity": "reaction energy before anything leaves", "definition": "The energy of the path's end less that of the reactants apart.", "eV": {"r²SCAN+rVV10": -0.67, "CCSD(T) on a cluster": -0.55, "HSE06-D3(BJ)": -0.62, "rev-vdW-DF2": -0.63, "RPBE": -0.29, "ωB97M-V on a cluster": -0.59}, "agreement": "The slab's 3 methods with dispersion agree on the sign, and span 0.05 eV, or 7% of r²SCAN+rVV10's value. RPBE, without dispersion, has the same sign as r²SCAN+rVV10.", "zero_point_term_to_add_eV": {"r²SCAN+rVV10": 0.11}}, {"quantity": "desorption energy of what leaves", "definition": "The energy of the products apart less that of the path's end. It includes the surface's relaxation afterwards, and no barrier to it was searched for.", "eV": {"r²SCAN+rVV10": 0.4, "CCSD(T) on a cluster": 0.37, "HSE06-D3(BJ)": 0.38, "rev-vdW-DF2": 0.33, "RPBE": -0.33, "ωB97M-V on a cluster": 0.38}, "agreement": "The slab's 3 methods with dispersion agree on the sign, and span 0.07 eV, or 18% of r²SCAN+rVV10's value. RPBE, without dispersion, has the opposite sign to r²SCAN+rVV10."}], "rate_constants": {"about": "log₁₀ of rates in s⁻¹ over one saddle at one site, by harmonic transition-state theory. Each takes its method's energies, and r²SCAN+rVV10's quantum vibrations of the atoms that the zero-point terms cover, with those under 50 cm⁻¹ raised to that. The spread is that of the methods with dispersion. It isn't the whole error, since tunnelling, other paths, anharmonic motion and the other atoms' entropy are left out. None is given where a barrier is too low for the theory, or from a molecule that the method binds by under 3kT. They haven't been checked against measurements, and aren't rates of growth or etching.", "tables": [{"of": "From the gas over saddle 1. It's for a free site and an ideal gas at 1 Torr, and holds while adsorbed molecules mostly desorb again. None is given where they would mostly fill the site.", "rates": [{"celsius": 100, "log10_per_second": {"r²SCAN+rVV10": 4.0, "CCSD(T) on a cluster": 0.9, "HSE06-D3(BJ)": 2.9, "rev-vdW-DF2": 5.1, "RPBE": -1.3, "ωB97M-V on a cluster": 1.9}, "spread_in_decades": 4.2}, {"celsius": 200, "log10_per_second": {"r²SCAN+rVV10": 3.7, "CCSD(T) on a cluster": 1.1, "HSE06-D3(BJ)": 2.8, "rev-vdW-DF2": 4.5, "RPBE": -0.6, "ωB97M-V on a cluster": 1.9}, "spread_in_decades": 3.4}, {"celsius": 300, "log10_per_second": {"r²SCAN+rVV10": 3.4, "CCSD(T) on a cluster": 1.3, "HSE06-D3(BJ)": 2.7, "rev-vdW-DF2": 4.1, "RPBE": -0.1, "ωB97M-V on a cluster": 2.0}, "spread_in_decades": 2.8}, {"celsius": 400, "log10_per_second": {"r²SCAN+rVV10": 3.3, "CCSD(T) on a cluster": 1.5, "HSE06-D3(BJ)": 2.6, "rev-vdW-DF2": 3.9, "RPBE": 0.3, "ωB97M-V on a cluster": 2.1}, "spread_in_decades": 2.4}]}, {"of": "From the path's start over saddle 1. The molecule can desorb instead, so this doesn't rank gases by how readily they react. In rev-vdW-DF2 and RPBE another saddle or minimum gives a larger rise, so there the step is probably slower. Another stretch of the step rises by more than this barrier, so the whole step can be slower.", "rates": [{"celsius": 100, "log10_per_second": {"r²SCAN+rVV10": 11.3, "CCSD(T) on a cluster": 9.2, "HSE06-D3(BJ)": 10.9, "rev-vdW-DF2": null, "RPBE": null, "ωB97M-V on a cluster": 9.8}}, {"celsius": 200, "log10_per_second": {"r²SCAN+rVV10": 11.5, "CCSD(T) on a cluster": null, "HSE06-D3(BJ)": 11.2, "rev-vdW-DF2": null, "RPBE": null, "ωB97M-V on a cluster": 10.3}}, {"celsius": 300, "log10_per_second": {"r²SCAN+rVV10": 11.6, "CCSD(T) on a cluster": null, "HSE06-D3(BJ)": null, "rev-vdW-DF2": null, "RPBE": null, "ωB97M-V on a cluster": null}}, {"celsius": 400, "log10_per_second": {"r²SCAN+rVV10": 11.6, "CCSD(T) on a cluster": null, "HSE06-D3(BJ)": null, "rev-vdW-DF2": null, "RPBE": null, "ωB97M-V on a cluster": null}}]}, {"of": "Backwards from the path's end over saddle 1. The molecule can desorb instead, so this doesn't rank gases by how readily they react. In RPBE another saddle or minimum gives a larger rise, so there the step is probably slower.", "rates": [{"celsius": 100, "log10_per_second": {"r²SCAN+rVV10": 6.1, "CCSD(T) on a cluster": 4.5, "HSE06-D3(BJ)": 5.6, "rev-vdW-DF2": 7.7, "RPBE": null, "ωB97M-V on a cluster": 4.9}, "spread_in_decades": 3.2}, {"celsius": 200, "log10_per_second": {"r²SCAN+rVV10": 7.3, "CCSD(T) on a cluster": 6.1, "HSE06-D3(BJ)": 6.9, "rev-vdW-DF2": 8.5, "RPBE": null, "ωB97M-V on a cluster": 6.4}, "spread_in_decades": 2.4}, {"celsius": 300, "log10_per_second": {"r²SCAN+rVV10": 8.1, "CCSD(T) on a cluster": 7.1, "HSE06-D3(BJ)": 7.8, "rev-vdW-DF2": 9.1, "RPBE": null, "ωB97M-V on a cluster": 7.3}, "spread_in_decades": 2.0}, {"celsius": 400, "log10_per_second": {"r²SCAN+rVV10": 8.6, "CCSD(T) on a cluster": 7.8, "HSE06-D3(BJ)": 8.4, "rev-vdW-DF2": 9.5, "RPBE": null, "ωB97M-V on a cluster": 8.0}, "spread_in_decades": 1.7}]}]}, "notes": ["Where two minima follow each other on the path, the saddle between them wasn't located. They can differ in conformation or in bonding.", "A separate search over sites and conformers found no product of this equation alone that lies more than 0.05 eV below this path's."], "states": {"about": "All of these are r²SCAN+rVV10's, unless a key names another method. An atom's number is its place in the cell, and a bonded neighbour is any atom within about 1.3 times the sum of the covalent radii, which at a saddle can be a mere contact. Energies count from the surface before the step, with any arriving gas far away. An imaginary wavenumber is from DFT's curvature along a direction that the optimiser's model gave, so its size is a lower limit. Stiff vibrations are the harmonic ones above 1300 cm⁻¹, of the atoms around the reacting bonds alone. Atoms' moments are Hirshfeld's. A slab's gap and edges are those of the whole thin slab at its k-points, surface states and underside included, so they aren't the material's own. Where a molecule has no bound empty level, its LUMO is a state of its box. The dipole is the whole cell's, and is positive where its positive end is on top.", "in_order": [{"state": "the surface before the step", "is": "a minimum", "lengths_Å": {"Si159–N166": 1.73}, "stiff_vibrations_per_cm": [1378, 2144, 2181, 3398, 3510], "bonded_neighbours_Å": {"Si159": "H160 1.49, H161 1.49, N134 1.70, N166 1.73", "N166": "H176 1.01, C163 1.48, Si159 1.73"}, "bader_charges_e": {"Si159": 3.03, "N166": -1.52}, "gap_eV": {"r²SCAN+rVV10": 3.76, "HSE06-D3(BJ)": 4.21}, "band_edges_from_the_vacuum_eV": {"r²SCAN+rVV10": {"highest_filled": -4.31, "lowest_empty": -0.55}, "HSE06-D3(BJ)": {"highest_filled": -4.9, "lowest_empty": -0.7}}, "dipole_e_Å": 0.71}, {"state": "the arriving gas", "is": "a molecule of NH₂", "stiff_vibrations_per_cm": [1533, 3361, 3453], "bonded_neighbours_Å": {"N177": "H178 1.03, H179 1.03"}, "bader_charges_e": {"N177": -0.67}, "moments_muB": {"molecule": 1.0, "N177": 0.9}, "homo_lumo_gap_eV": {"r²SCAN+rVV10": 3.94, "HSE06-D3(BJ)": 5.17}}, {"state": "the path's start", "is": "a minimum", "energy_eV": -0.29, "lengths_Å": {"Si159–N177": 2.88, "Si159–N166": 1.75}, "stiff_vibrations_per_cm": [1375, 1540, 2125, 2214, 3301, 3431, 3436, 3503], "bonded_neighbours_Å": {"Si159": "H160 1.48, H161 1.50, N134 1.71, N166 1.75", "N166": "H176 1.01, C163 1.47, Si159 1.75", "N177": "H179 1.03, H178 1.03"}, "bader_charges_e": {"Si159": 3.03, "N166": -1.51, "N177": -0.77, "sum over the atoms from the gas": -0.08}, "moments_muB": {"cell": 1.0, "N177": 0.79}, "gap_eV": {"r²SCAN+rVV10": 1.58, "HSE06-D3(BJ)": 2.56}, "dipole_e_Å": 0.64}, {"state": "saddle 1", "is": "a saddle", "energy_eV": -0.23, "lengths_Å": {"Si159–N177": 2.31, "Si159–N166": 1.77}, "angles_deg": {"N166–Si159–N177": 168}, "imaginary_wavenumber_per_cm": 151, "stiff_vibrations_per_cm": [1370, 1546, 1971, 2210, 3324, 3392, 3461, 3491], "bonded_neighbours_Å": {"Si159": "H160 1.48, H161 1.52, N134 1.71, N166 1.77, N177 2.31", "N166": "H176 1.02, C163 1.47, Si159 1.77", "N177": "H179 1.02, H178 1.03, Si159 2.31"}, "bader_charges_e": {"Si159": 3.03, "N166": -1.47, "N177": -0.87}, "moments_muB": {"cell": 1.0, "N177": 0.69}, "gap_eV": {"r²SCAN+rVV10": 1.2, "HSE06-D3(BJ)": 2.13}, "dipole_e_Å": 0.67}, {"state": "intermediate 1", "is": "a minimum", "energy_eV": -0.39, "lengths_Å": {"Si159–N177": 1.82, "Si159–N166": 1.86}}, {"state": "intermediate 2", "is": "a minimum", "energy_eV": -0.4, "lengths_Å": {"Si159–N177": 1.8, "Si159–N166": 1.93}, "stiff_vibrations_per_cm": [1331, 1576, 1674, 2165, 3419, 3448, 3474, 3569], "bonded_neighbours_Å": {"Si159": "H160 1.49, H161 1.58, N134 1.72, N177 1.80, N166 1.93", "N166": "H176 1.02, C163 1.46, Si159 1.93", "N177": "H179 1.01, H178 1.02, Si159 1.80"}, "bader_charges_e": {"Si159": 3.08, "N166": -1.12, "N177": -1.41}, "moments_muB": {"cell": 1.0, "N166": 0.48, "H161": 0.19, "N177": 0.14}, "gap_eV": {"r²SCAN+rVV10": 1.03, "HSE06-D3(BJ)": 1.89}, "dipole_e_Å": 0.85}, {"state": "saddle 2", "is": "a saddle", "energy_eV": -0.39, "lengths_Å": {"Si159–N177": 1.77, "Si159–N166": 2.15}, "angles_deg": {"N166–Si159–N177": 165}, "imaginary_wavenumber_per_cm": 90, "stiff_vibrations_per_cm": [1307, 1580, 1910, 2194, 3425, 3430, 3486, 3577], "bonded_neighbours_Å": {"Si159": "H160 1.48, H161 1.53, N134 1.72, N177 1.77, N166 2.15", "N166": "H176 1.02, C163 1.45, Si159 2.15", "N177": "H179 1.01, H178 1.01, Si159 1.77"}, "bader_charges_e": {"Si159": 3.05, "N166": -0.94, "N177": -1.47}, "moments_muB": {"cell": 1.0, "N166": 0.61, "H161": 0.11}, "gap_eV": {"r²SCAN+rVV10": 1.11, "HSE06-D3(BJ)": 2.03}, "dipole_e_Å": 0.83}, {"state": "intermediate 3", "is": "a minimum", "energy_eV": -0.65, "lengths_Å": {"Si159–N177": 1.73, "Si159–N166": 3.62}, "stiff_vibrations_per_cm": [1314, 1580, 2137, 2229, 3332, 3435, 3525, 3618], "bonded_neighbours_Å": {"Si159": "H160 1.48, H161 1.50, N134 1.70, N177 1.73", "N166": "H176 1.03, C163 1.45", "N177": "H179 1.01, H178 1.01, Si159 1.73"}, "bader_charges_e": {"Si159": 3.03, "N166": -0.78, "N177": -1.55}, "moments_muB": {"cell": 1.0, "N166": 0.76}, "gap_eV": {"r²SCAN+rVV10": 1.29, "HSE06-D3(BJ)": 2.35}, "dipole_e_Å": 0.75}, {"state": "the path's end", "is": "a minimum", "energy_eV": -0.67, "lengths_Å": {"Si159–N177": 1.72, "Si159–N166": 3.41}, "stiff_vibrations_per_cm": [1307, 1580, 2112, 2211, 3360, 3413, 3531, 3627], "bonded_neighbours_Å": {"Si159": "H160 1.48, H161 1.50, N134 1.70, N177 1.72", "N166": "H176 1.03, C163 1.45", "N177": "H179 1.01, H178 1.01, Si159 1.72"}, "bader_charges_e": {"Si159": 3.04, "N166": -0.76, "N177": -1.56}, "moments_muB": {"cell": 1.0, "N166": 0.77}, "gap_eV": {"r²SCAN+rVV10": 1.2, "HSE06-D3(BJ)": 2.25}, "dipole_e_Å": 0.85}, {"state": "the surface after the step", "is": "a minimum", "lengths_Å": {"Si159–N177": 1.73}, "stiff_vibrations_per_cm": [1582, 2150, 2184, 3387, 3510, 3606], "bonded_neighbours_Å": {"Si159": "H160 1.49, H161 1.49, N134 1.70, N177 1.73", "N177": "H179 1.01, H178 1.01, Si159 1.73"}, "bader_charges_e": {"Si159": 3.03, "N177": -1.55}, "gap_eV": {"r²SCAN+rVV10": 3.84, "HSE06-D3(BJ)": 4.31}, "band_edges_from_the_vacuum_eV": {"r²SCAN+rVV10": {"highest_filled": -4.41, "lowest_empty": -0.57}, "HSE06-D3(BJ)": {"highest_filled": -4.99, "lowest_empty": -0.68}}, "dipole_e_Å": 0.63}, {"state": "the leaving gas", "is": "a molecule of C₄H₁₀N", "stiff_vibrations_per_cm": [1305, 3356], "bonded_neighbours_Å": {"N166": "H176 1.03, C163 1.45"}, "bader_charges_e": {"N166": -0.73}, "moments_muB": {"molecule": 1.0, "N166": 0.8}, "homo_lumo_gap_eV": {"r²SCAN+rVV10": 3.39, "HSE06-D3(BJ)": 4.59}}]}, "structures": {"about": "Positions in Å of the reacting groups and the atoms that hold them, with the vacuum along +z. The slab is periodic in its plane, so two bonded atoms may be printed a cell apart. The minima and saddles are r²SCAN+rVV10's.", "the path's start": "N134 1.90 8.94 14.45; Si159 2.13 9.48 16.06; H160 3.27 10.40 16.26; H161 2.33 8.29 16.94; C162 -0.22 9.65 18.69; C163 0.35 10.82 17.87; C164 1.59 11.37 18.56; C165 -0.71 11.92 17.76; N166 0.70 10.38 16.51; H167 -0.49 9.97 19.70; H168 -1.12 9.26 18.21; H169 0.51 8.84 18.76; H170 2.03 12.18 17.96; H171 1.34 11.77 19.54; H172 2.35 10.60 18.69; H173 -1.06 12.22 18.75; H174 -1.57 11.57 17.19; H175 -0.30 12.80 17.26; H176 -0.13 10.06 16.02; N177 4.53 7.92 15.68; H178 4.47 6.99 15.25; H179 5.11 7.77 16.51", "saddle 1": "N134 1.95 8.93 14.43; Si159 2.39 9.38 16.01; H160 3.50 10.34 16.23; H161 2.44 8.20 16.97; C162 0.06 9.62 18.73; C163 0.69 10.76 17.92; C164 1.98 11.22 18.60; C165 -0.29 11.94 17.86; N166 0.99 10.32 16.55; H167 -0.17 9.94 19.75; H168 -0.88 9.30 18.26; H169 0.73 8.77 18.77; H170 2.47 12.00 18.02; H171 1.76 11.61 19.59; H172 2.69 10.39 18.71; H173 -0.59 12.24 18.86; H174 -1.18 11.67 17.29; H175 0.18 12.80 17.36; H176 0.14 10.00 16.10; N177 4.20 7.97 15.77; H178 4.09 7.01 15.43; H179 4.78 7.89 16.61", "saddle 2": "N134 1.99 8.97 14.46; Si159 2.34 9.55 16.04; H160 2.47 11.01 16.30; H161 1.81 8.65 17.15; C162 -0.85 9.21 18.52; C163 -0.45 10.37 17.60; C164 0.43 11.37 18.34; C165 -1.73 11.08 17.09; N166 0.26 9.88 16.42; H167 -1.42 9.59 19.37; H168 -1.47 8.49 17.98; H169 0.04 8.69 18.88; H170 0.72 12.20 17.70; H171 -0.11 11.77 19.20; H172 1.34 10.89 18.71; H173 -2.28 11.47 17.95; H174 -2.37 10.39 16.54; H175 -1.48 11.90 16.43; H176 -0.26 9.09 16.04; N177 4.07 9.16 16.17; H178 4.36 8.24 15.89; H179 4.52 9.38 17.05", "the path's end": "N134 1.93 8.93 14.45; Si159 2.40 9.40 16.02; H160 2.11 10.82 16.34; H161 1.62 8.54 16.98; C162 -2.94 10.38 17.49; C163 -1.62 11.17 17.44; C164 -0.89 11.08 18.79; C165 -1.91 12.63 17.08; N166 -0.77 10.60 16.42; H167 -3.60 10.82 18.25; H168 -3.44 10.42 16.52; H169 -2.76 9.34 17.76; H170 0.07 11.59 18.73; H171 -1.49 11.55 19.57; H172 -0.72 10.04 19.06; H173 -2.56 13.09 17.83; H174 -2.40 12.69 16.11; H175 -0.98 13.20 17.04; H176 -0.58 9.63 16.70; N177 4.10 9.24 16.22; H178 4.56 8.38 15.95; H179 4.55 9.63 17.04"}, "notes_on_the_results": {"doubts": ["In intermediate 2 the surface's own atoms have moments of 0.8 μB in all, where they had almost none. So an electron has already passed, or a bond has opened, and any value that counts from that state isn't from the unreacted gas.", "One of the potential's lowest adsorbed complexes reacted as DFT relaxed it, by this step or another, so there may be a way with no barrier, or a deeper well before the saddle."]}, "run_times": ["search for the lowest product with the learned potential PET-MAD and D3(BJ), 2 runs (179 to 192 atoms): 881 to 1,278 s each on 16 vCPUs (AMD EPYC).", "first guesses at the step's saddles with the learned potential PET-MAD and D3(BJ) (192 atoms): 694 s on 16 vCPUs (AMD EPYC).", "relaxations with a learned potential, and not DFT (176 atoms): 66 s on one shared H100.", "checks of the proposed structures with the learned potential PET-MAD and D3(BJ) (192 atoms): 89 s on 8 vCPUs (AMD EPYC).", "r²SCAN+rVV10 relaxation in our DFT code, with the learned potential PET-MAD choosing the steps, 13 runs (159 to 179 atoms): 34 to 2,563 s each on 16 vCPUs (AMD EPYC, Intel Xeon).", "r²SCAN+rVV10 single point in our DFT code, with a search for lower electronic states, 20 runs (159 to 179 atoms): 48 to 473 s each on 16 vCPUs (AMD EPYC, Intel Xeon).", "r²SCAN+rVV10 relaxation of a molecule in our DFT code, with the learned potential PET-MAD choosing the steps (33 atoms): 34 s on 16 vCPUs (AMD EPYC).", "r²SCAN+rVV10 single point of a molecule in our DFT code, with a search for lower electronic states (33 atoms): 30 s on 16 vCPUs (AMD EPYC).", "search for the step's paths with the learned potential PET-MAD and D3(BJ) (179 atoms): 12,040 s on 16 vCPUs (AMD EPYC).", "r²SCAN+rVV10 relaxation of a molecule in our DFT code, with the learned potential PET-MAD choosing the steps, 2 runs (3 to 15 atoms): 33 to 62 s each on 8 vCPUs (AMD EPYC).", "r²SCAN+rVV10 single point of a molecule in our DFT code, with a search for lower electronic states, 2 runs (3 to 15 atoms): 23 to 34 s each on 8 vCPUs (AMD EPYC).", "r²SCAN+rVV10 search for saddles and their ends in our DFT code, with the learned potential PET-MAD choosing the steps, 2 runs (179 atoms): 2,932 to 14,591 s each on 16 vCPUs (AMD EPYC, Intel Xeon).", "rev-vdW-DF2 single point of a molecule in our DFT code, with a search for lower electronic states, 2 runs (3 to 15 atoms): 13 to 54 s each on 8 vCPUs (AMD EPYC, Intel Xeon).", "RPBE single point of a molecule in our DFT code, with a search for lower electronic states, 2 runs (3 to 15 atoms): 11 to 36 s each on 8 vCPUs (AMD EPYC, Intel Xeon).", "HSE06-D3(BJ) single point of a molecule in our DFT code, with a search for lower electronic states (3 atoms): 11 s on 8 vCPUs (AMD EPYC).", "HSE06-D3(BJ) single point of a molecule in our DFT code, with a search for lower electronic states (15 atoms): 12 s on one H100.", "rev-vdW-DF2 single point in our DFT code, with a search for lower electronic states (176 atoms): 65 s on 16 vCPUs (AMD EPYC).", "RPBE single point in our DFT code, with a search for lower electronic states (176 atoms): 34 s on 16 vCPUs (AMD EPYC).", "HSE06-D3(BJ) single point in our DFT code, with a search for lower electronic states (176 atoms): 14 s on one H200.", "rev-vdW-DF2 single points on 7 structures in our DFT code, with a search for lower electronic states (179 atoms): 650 s on 16 vCPUs (AMD EPYC).", "RPBE single points on 7 structures in our DFT code, with a search for lower electronic states (179 atoms): 306 s on 16 vCPUs (AMD EPYC).", "HSE06-D3(BJ) single points on 7 structures in our DFT code, with a search for lower electronic states (179 atoms): 103 s on one H100.", "r²SCAN+rVV10 force constants by finite differences in our DFT code, 8 runs (164 to 179 atoms): 339 to 2,941 s each on 16 vCPUs (AMD EPYC, Intel Xeon).", "r²SCAN+rVV10 force constants by finite differences in our DFT code, 2 runs (3 to 15 atoms): 62 to 300 s each on 8 vCPUs (AMD EPYC, Intel Xeon).", "single points of a molecule or a capped cluster in HSE06-D3(BJ), ωB97M-V, r²SCAN+rVV10, in a triple-zeta basis, in our DFT code, 10 runs (3 to 24 atoms): 3 to 137 s each on 8 vCPUs (AMD EPYC, Intel Xeon).", "CCSD(T) of a molecule or a capped cluster in a triple-zeta basis, with MP2 in a quadruple-zeta one, in our DFT code, 7 runs (21 to 24 atoms): 68 to 2,569 s each on 16 vCPUs (AMD EPYC, Intel Xeon, Intel Xeon 6975P-C).", "CCSD(T) of a molecule or a capped cluster in a triple-zeta basis, with MP2 in a quadruple-zeta one, in our DFT code, 3 runs (3 to 15 atoms): 4 to 491 s each on 8 vCPUs (AMD EPYC, Intel Xeon)."]}